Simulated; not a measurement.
{"formula": "DySBr", "space_group": "Pmmn", "property": "refractive index and optical absorption", "method": {"name": "r²SCAN+rVV10 by independent particles, moved to HSE06's gap, without excitons, local fields, phonons or spin–orbit coupling", "program": "our DFT code"}, "notes": ["Local fields would lower the index and the absorption most for light polarised perpendicular to its layers. In our tests on four layered semiconductors, that index less the one within the layers was 0.2 to 0.6 too high, so a large birefringence may be half the real one, and a small one many times too small or of the wrong sign. The 4f electrons of Dy are held in the core, so every transition from or to them is missing, and the real crystal can absorb light below these onsets.", "The onsets share the error of HSE06's gap. In our tests on six semiconductors with 4f electrons in the core, HSE06's gap was narrower than the measured one, mostly an edge of absorption, by 0.35 eV on average and by up to 0.6.", "The remaining notes are on the crystal's structure and ground state.", "Dy is calculated as trivalent, with its 4f electrons held in the core, so their moment and levels are left out. Its PAW file is pslibrary's, regenerated with an added f projector that was set by agreement with VASP.", "The gap in r²SCAN+rVV10 is usually too narrow, but the 4f levels that are left out, above all Pr's and Tb's, can really lie inside a wide gap, and make the real one narrower still."], "values": {"refractive_index_at_long_wavelengths": 2.12, "electronic_permittivity": 4.5, "refractive_index_at_589_nm": 2.21, "refractive_index_at_589_nm_by_polarisation": {"along a": 2.22, "along b": 2.27, "along c": 2.12}, "birefringence_at_long_wavelengths": 0.116, "birefringence_at_589_nm": 0.153, "abbe_number": 18, "onset_of_direct_absorption_at_1_per_μm_eV": 4.23, "onset_above_band_gap_eV": 0.48, "onset_of_direct_absorption_at_10_per_μm_eV": 4.38, "direct_absorption_at_589_nm_per_μm": 0, "efficiency_of_an_ideal_solar_cell_0.5_μm_thick_by_direct_absorption_percent": 0.0}, "structure": {"origin_choice": 2, "cell": {"a": 4.049, "b": 5.351, "c": 7.995}, "sites": [["Dy", "2a", 0.25, 0.25, 0.1414], ["S", "2b", 0.25, 0.75, 0.0886], ["Br", "2b", 0.25, 0.75, 0.6163]], "relaxed_in": "r²SCAN+rVV10", "starting_structure": "a calculated one from the Materials Project"}, "ground_state": {"method": "r²SCAN+rVV10", "program": "our DFT code", "energy_above_hull_meV_per_atom": 0, "magnetic_order_without_4f_moments": "none"}, "notes_on_the_results": {"notes": ["Every transition is moved up by 0.61 eV, which makes the least direct gap 3.75 eV, as in HSE06. That is also its band gap.", "The transition across r²SCAN+rVV10's least direct gap, at Γ, is forbidden or nearly so: its Kane energy 2|p|²/m is under 0.01 eV. The first transition at that point whose mean Kane energy is 1 eV or more lies 0.50 eV higher.", "Direct absorption that is under 1 per μm, but can still matter in a thick piece, begins at the least direct gap of 3.75 eV.", "Some polarisation reaches 1 per μm at 4.21 eV, and at 4.39 eV all of them do, a spread of 0.18 eV. By axis, it is first reached at 4.21 eV along a, 4.27 eV along b and 4.39 eV along c.", "Up to 11 eV, the mean ε₂, smoothed, has peaks of 6.5 at 5.1 eV, 5.7 at 6.5 eV and 7.0 at 8.4 eV."], "on_the_method": {"known_error": "We have no test with 4f electrons held in the core, and in our tests on 54 other crystals with direct gaps over 1.2 eV, it missed the refractive index measured below the gap by 3% on average."}}, "run_times": {"this_property": ["Our DFT code, HSE06 single point with band energies (6 atoms, 32 k-points, bands at 2 k-points): 20 s on 16 vCPUs (AMD EPYC).", "Our DFT code, r²SCAN+rVV10 single point with independent-particle optics, 2 runs (6 atoms, 108 k-points): 13 s (1 k-point for the optics, 24 empty bands) and 66 s (42 empty bands) on 4 vCPUs (AMD EPYC).", "Together these used 11 vCPU-minutes."]}}